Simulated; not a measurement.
{"formula": "AgPdF4", "space_group": "P2_1/c", "property": "Bader charges", "method": {"name": "r²SCAN, with Bader's analysis of the density", "program": "our DFT code", "known_error": "In our tests on over 100 crystals, our DFT code's and VASP's mean charges of an element differed by 0.01 e in the median, and by about 0.3 e at most, in perchlorates, where our DFT code's match a calculation with all the electrons."}, "notes": ["A Bader charge is not an oxidation state: in a salt it's usually smaller, and in an alloy it also counts how the atoms share the space.", "Our own script averages the atoms' charges, and gives any maximum of the density on a bond between two like atoms of a non-metal or metalloid to those atoms.", "The remaining notes are on the crystal's structure and ground state.", "r²SCAN can choose the wrong magnetic order, or give one to a crystal that really has none."], "caution": "The crystal's structure or ground state is in some doubt; see the notes after the results.", "structure": {"cell": {"a": 5.603, "b": 5.317, "c": 5.481, "beta": 97.32}, "sites": [["Ag", "2a", 0, 0, 0], ["Pd", "2d", 0.5, 0, 0.5], ["F", "4e", 0.1868, 0.1507, 0.3917], ["F", "4e", 0.3689, 0.8068, 0.8085]], "relaxed_in": "r²SCAN", "starting_structure": "a calculated one from the Alexandria database"}, "values": {"mean_charges_e": {"Ag": 0.92, "Pd": 1.57, "F": -0.62}, "mean_basin_volumes_Å3": {"Ag": 18.0, "Pd": 12.6, "F": 12.6}}, "ground_state": {"method": "r²SCAN", "program": "our DFT code", "energy_above_hull_meV_per_atom": 11, "magnetic_order": "antiferromagnetic"}, "notes_on_the_results": {"notes": ["The remaining notes are on the crystal's structure and ground state.", "The crystal's relaxation moved far from the starting structure.", "Started from a learned potential's guess instead, DFT relaxes the crystal into another form, with space group P2_1/c and 13.39 Å³ per atom, which is 6 meV per atom lower, and which the energy above the hull doesn't count.", "Without a U, the gap in r²SCAN of a compound with moments on an open d shell can be several times too narrow."]}, "run_times": {"this_property": ["Our DFT code, r²SCAN single point with Bader charges (24 atoms, 294 k-points, spin-polarised): 61 s on 16 vCPUs (AMD EPYC)."]}}